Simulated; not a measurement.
{"formula": "HfS2", "space_group": "R-3m", "property": "point defect", "of": {"defect": "interstitial Li"}, "method": {"name": "HSE06 supercell at one k-point, with the atoms held where r²SCAN+rVV10 left them after a search in PBEsol, and corrected for its size", "program": "VASP 6.6.1, with our DFT code for the band gap and the permittivities, and pydefect 0.10.1 for the correction", "known_error": "This sort of defect wasn't checked systematically, but donors' levels deeper than 0.1 eV were 0.3 eV from measured ones on average, and anion vacancies' 0.5 eV."}, "notes": ["Charges from +1 to −1 were calculated, in a supercell of 48 atoms whose images lie 10.3 Å apart. There, at one mean-value k-point, away from Γ, VASP relaxed eight defect structures with PBEsol, and then, with r²SCAN+rVV10, the best at each charge that the defect held. A relaxation stops, often at its first step in the second functional, once it is predicted to gain under 4 meV more in the first or 8 meV in the second, and that gain is counted. One that runs out of steps may have up to 50 meV left. The size correction (after Kumagai and Oba) uses a static permittivity of 5 to 36 by axis.", "Only the nearest neighbours are listed, so longer bonds may be left out.", "A shallow level's depth isn't the hybrid's own, since the model takes its mass and permittivity from the study in r²SCAN.", "The remaining notes are on the crystal's structure and ground state.", "The gap in r²SCAN+rVV10 is typically 20 to 30% too narrow, by our tests."], "caution": "The crystal's structure or ground state is in some doubt; see the notes after the results.", "structure": {"cell": {"a": 3.633, "c": 18.021}, "sites": [["Hf", "3a", 0, 0, 0], ["S", "6c", 0, 0, 0.2536]], "relaxed_in": "r²SCAN+rVV10", "starting_structure": "a calculated one from the Alexandria database"}, "values": {"host_band_gap_eV": 1.78, "stable_charges": [1, 0], "transition_levels": [{"charges": "+1/0", "above_valence_band_eV": 1.76, "below_conduction_band_eV": 0.02, "kind": "shallow donor"}]}, "ground_state": {"method": "r²SCAN+rVV10", "program": "our DFT code", "energy_above_hull_meV_per_atom": 7, "magnetic_order": "none"}, "notes_on_the_results": {"notes": ["VASP then ran HSE06 on two of the defect's structures and on the perfect cell, with the atoms held. Those are the states that were stable in r²SCAN or might become so, and the hybrid hasn't tested any other charge. The valence-band top is the perfect cell's highest level, moved by r²SCAN's step from its k-point to the true top, and the gap of 1.8 eV is HSE06's by our DFT code. These values leave out spin–orbit coupling, which hardly changes the ground state's gap.", "As the Fermi level rises through the gap, the defect's charge goes from +1 to 0. (+1/0) is shallow: no deeper state of its electron was found, and a hydrogen-like model with a calculated band mass of 0.48 free-electron masses binds it by roughly 0.019 eV. No negative state was found to be stable in the gap.", "Counting from the valence-band top, the study from r²SCAN+rVV10's energies, in the same gap, has (+1/0) shallow, about 0.019 eV from the conduction-band bottom by a hydrogen-like model.", "At a charge of +1, it has 6 S at 2.62 Å.", "The remaining notes are on the crystal's structure and ground state.", "The crystal lies 7 meV per atom above another structure of this formula, in space group P-3m1."]}, "run_times": {"this_property": ["Our DFT code, r²SCAN single point, 2 runs (3 atoms): 3 s (196 k-points) and 4 s (500 k-points) on 4 vCPUs (AMD EPYC).", "Our DFT code, r²SCAN single point with band energies, 3 runs (3 atoms): from 5 s (196 k-points, bands at 16 k-points) to 6 s (196 k-points, bands at 99 k-points) on 4 vCPUs (AMD EPYC), summing to 16 s.", "Our DFT code, HSE06 single point with band energies (3 atoms, 256 k-points, bands at 3 k-points): 31 s on 16 vCPUs (AMD EPYC).", "Our DFT code, r²SCAN DFPT Γ-point phonons, permittivity and Born charges with their ground state (3 atoms, 242 k-points, further k-points of its own for the field's response): 21 s on 4 vCPUs (AMD EPYC).", "pydefect, finite-size charge corrections, 9 runs: 2 to 3 s each on 4 vCPUs, summing to 20 s.", "Its runs, timed or not, include those on the perfect crystal, and the semilocal search for the defect's structures."]}}